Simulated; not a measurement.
{"material": "amorphous Si₀.₈In₀.₂O₁.₉ on GaN", "family": "amorphous insulators on GaN and silicon carbide", "design": {"channel": "GaN", "host": "Si", "guest": "In", "share": 0.2, "nitrogen": 0}, "what": "one cell of amorphous Si₀.₈In₀.₂O₁.₉", "formula": "In8O76Si32", "method": "Quenched from the melt with the learned potential PET-MAD, which also gave the vibrations, and relaxed with its cell in r²SCAN (our DFT code). The gap with vibrations is from one snapshot, so its difference from the gap at rest is noisy. A gap is at Γ. It passes over one filled level for every 20 anions, and up to as many empty ones that are spread over fewer than ten atoms. The optical permittivity is from r²SCAN in VASP.", "check_against_measurements": {"summary": "Barriers for holes were compared with 18 photoemission values from three groups, mostly of simple oxides on GaN. A change of insulator within one group's values was 0.63 eV off, against 1.03 eV for predicting no change, but among the metal oxides alone it was hardly better than predicting no change. Barriers for electrons failed the same check (1.6 eV off, no better than no change), and oxynitrides, the interface's own dipole and the other properties are unchecked.", "properties": {"barrier for holes": {"bar": "missed, with an error in a change of 0.63 eV, where 0.5 was allowed and predicting no change gives 1.03", "least_change_taken_as_resolved": "0.65 eV"}}, "failed": {"barrier for electrons": "an error in a change of 1.63 eV, against a bar of 0.50 and 1.60 for predicting no change"}}, "known_limit": "Against 12 measured cases on GaN and SiC, ten of this method's conduction edges were within about 0.8 eV, as often high as low. MgO's was about 3 eV too low, and that of an oxide of Al and Ti 1.5 eV too high. So a change in the barrier for electrons between insulators was no better than predicting none.", "caveats": ["By our own rule, a cell is partly crystallised if its cations' strongest Bragg peak is over half a perfect crystal's. Glassy ones have 0.15 to 0.4 of it, and some lie between.", "The hybrid's gaps of these glasses can miss those of real films by about 2 eV either way. Silica's is 9.9 eV against a measured 8.9 (Afanas'ev and Stesmans, 2000), and MgO's barriers on GaN are 2.3 eV for holes and 0.1 for electrons, against a measured 1.2 and 2.8 (Supardan and colleagues, 2019)."], "quench_ps": 14.7, "partly_crystallised": false, "density_g_cm3": 2.79, "optical_permittivity_zz": 2.316, "gap_ev": {"r2scan": 3.345, "hse06": 4.519, "dielectric_dependent_pbe0": 7.165, "dielectric_dependent_pbe0_with_vibrations": 7.181}, "cations": {"In": {"anions_around": 4.875, "median_bond_angstrom": 2.113}, "Si": {"anions_around": 4.0, "median_bond_angstrom": 1.619}}, "largest_force_left_ev_angstrom": 0.056, "structure_from_learned_potential": {"lattice_angstrom": [[12.119, 0.0, 0.0], [0.0, 12.119, 0.0], [0.0, 0.0, 12.119]], "sites_fractional": [["O", 0.4436, 0.6668, 0.3267], ["O", 0.4732, 0.0917, 0.853], ["O", 0.6847, 0.4797, 0.3756], ["O", 0.3513, 0.0877, 0.5119], ["Si", 0.4436, 0.7636, 0.7427], ["Si", 0.0177, 0.8272, 0.4958], ["In", 0.8149, 0.0158, 0.7683], ["Si", 0.1128, 0.5879, 0.1397], ["O", 0.3123, 0.4045, 0.339], ["O", 0.1196, 0.806, 0.8813], ["O", 0.0653, 0.0393, 0.8997], ["Si", 0.522, 0.9891, 0.7803], ["O", 0.7497, 0.7744, 0.608], ["O", 0.0996, 0.6983, 0.0585], ["In", 0.8277, 0.5012, 0.9325], ["Si", 0.9563, 0.9203, 0.1716], ["In", 0.8409, 0.3738, 0.6971], ["O", 0.0696, 0.4744, 0.075], ["O", 0.9705, 0.809, 0.6225], ["Si", 0.4887, 0.0787, 0.5443], ["O", 0.391, 0.84, 0.4556], ["Si", 0.2017, 0.9754, 0.1312], ["O", 0.4673, 0.8719, 0.819], ["Si", 0.4545, 0.4068, 0.0191], ["O", 0.2373, 0.8739, 0.0524], ["O", 0.352, 0.3034, 0.5436], ["Si", 0.2638, 0.2981, 0.2813], ["O", 0.7906, 0.4303, 0.1906], ["O", 0.5347, 0.199, 0.5727], ["O", 0.8201, 0.6253, 0.2941], ["O", 0.7232, 0.2743, 0.8073], ["O", 0.9479, 0.631, 0.9081], ["O", 0.7349, 0.4901, 0.7905], ["Si", 0.7329, 0.5285, 0.2637], ["O", 0.1748, 0.1974, 0.5924], ["O", 0.0883, 0.9407, 0.1916], ["O", 0.0954, 0.2656, 0.9943], ["O", 0.6511, 0.9889, 0.7798], ["O", 0.1909, 0.0903, 0.0636], ["Si", 0.4815, 0.7798, 0.3809], ["Si", 0.7486, 0.2111, 0.9234], ["Si", 0.8967, 0.0494, 0.4924], ["O", 0.895, 0.0295, 0.2152], ["Si", 0.4045, 0.6209, 0.9376], ["O", 0.0254, 0.6117, 0.2384], ["O", 0.5404, 0.7499, 0.6543], ["O", 0.4737, 0.3575, 0.7147], ["O", 0.6544, 0.5834, 0.5675], ["Si", 0.8265, 0.3099, 0.1464], ["O", 0.9201, 0.9084, 0.0452], ["Si", 0.5009, 0.1582, 0.9652], ["Si", 0.9845, 0.5829, 0.7846], ["Si", 0.1295, 0.0586, 0.7791], ["O", 0.5358, 0.4109, 0.5102], ["O", 0.4404, 0.4268, 0.1452], ["O", 0.343, 0.2261, 0.2008], ["O", 0.7304, 0.6147, 0.0069], ["O", 0.1906, 0.9599, 0.712], ["Si", 0.391, 0.1042, 0.1882], ["In", 0.3733, 0.5362, 0.2589], ["O", 0.9613, 0.9375, 0.4478], ["Si", 0.0745, 0.3421, 0.1041], ["O", 0.9922, 0.1423, 0.4976], ["Si", 0.1923, 0.7672, 0.9887], ["O", 0.8572, 0.8413, 0.7941], ["O", 0.2275, 0.2141, 0.3816], ["O", 0.771, 0.208, 0.2109], ["O", 0.8362, 0.1159, 0.9015], ["Si", 0.858, 0.7632, 0.682], ["O", 0.3027, 0.005, 0.2126], ["O", 0.5981, 0.7571, 0.4489], ["O", 0.503, 0.6475, 0.027], ["Si", 0.0407, 0.1982, 0.6075], ["Si", 0.2734, 0.2049, 0.5051], ["O", 0.6818, 0.0128, 0.2598], ["O", 0.981, 0.7226, 0.4205], ["In", 0.2986, 0.9148, 0.5672], ["O", 0.4448, 0.0931, 0.0659], ["O", 0.9206, 0.808, 0.2345], ["O", 0.2092, 0.1534, 0.8391], ["O", 0.2952, 0.6924, 0.9554], ["Si", 0.6348, 0.7149, 0.5679], ["In", 0.598, 0.401, 0.8078], ["Si", 0.614, 0.5765, 0.0552], ["In", 0.1506, 0.7779, 0.7101], ["Si", 0.9366, 0.6917, 0.2967], ["Si", 0.7904, 0.0882, 0.2711], ["O", 0.4478, 0.6511, 0.8155], ["O", 0.5641, 0.0165, 0.4552], ["O", 0.027, 0.1076, 0.7078], ["O", 0.7439, 0.3838, 0.5638], ["Si", 0.5652, 0.9942, 0.3211], ["O", 0.5849, 0.4533, 0.9894], ["O", 0.3233, 0.7794, 0.6838], ["Si", 0.1374, 0.1441, 0.9553], ["O", 0.2376, 0.5851, 0.1731], ["O", 0.833, 0.0267, 0.6048], ["O", 0.9526, 0.4543, 0.8112], ["O", 0.8863, 0.6353, 0.706], ["O", 0.4857, 0.0916, 0.279], ["In", 0.9515, 0.7957, 0.9362], ["O", 0.9834, 0.311, 0.6372], ["O", 0.9574, 0.3016, 0.1532], ["O", 0.47, 0.001, 0.6529], ["O", 0.1017, 0.6184, 0.7385], ["Si", 0.4761, 0.3209, 0.5874], ["O", 0.4544, 0.286, 0.9608], ["O", 0.5232, 0.8724, 0.2903], ["Si", 0.6588, 0.4644, 0.5056], ["O", 0.148, 0.8296, 0.5296], ["O", 0.6291, 0.5688, 0.1878], ["O", 0.3801, 0.4889, 0.9417], ["O", 0.8119, 0.0975, 0.4012], ["O", 0.6337, 0.171, 0.9801], ["O", 0.796, 0.312, 0.0107], ["O", 0.1598, 0.3249, 0.2022]]}, "structure_after_r2scan": {"lattice_angstrom": [[12.274, 0.158, -0.213], [0.158, 11.821, -0.549], [-0.213, -0.549, 12.474]], "sites_fractional": [["O", 0.4316, 0.6751, 0.3038], ["O", 0.4664, 0.0875, 0.8452], ["O", 0.6797, 0.4856, 0.36], ["O", 0.3451, 0.1074, 0.5098], ["Si", 0.4413, 0.75, 0.7387], ["Si", 0.0185, 0.8206, 0.4971], ["In", 0.7795, 0.0343, 0.7459], ["Si", 0.1053, 0.5751, 0.118], ["O", 0.3119, 0.4215, 0.3332], ["O", 0.1217, 0.8206, 0.8882], ["O", 0.0462, 0.04, 0.878], ["Si", 0.5054, 0.9827, 0.7621], ["O", 0.7378, 0.7701, 0.5936], ["O", 0.0956, 0.6566, 0.0188], ["In", 0.8273, 0.56, 0.9147], ["Si", 0.9631, 0.9197, 0.1923], ["In", 0.8639, 0.4272, 0.6761], ["O", 0.0468, 0.4545, 0.0763], ["O", 0.9576, 0.7982, 0.6061], ["Si", 0.4717, 0.0786, 0.5475], ["O", 0.3795, 0.8565, 0.4372], ["Si", 0.1891, 0.9546, 0.1531], ["O", 0.4607, 0.8704, 0.8095], ["Si", 0.4667, 0.4076, 0.0105], ["O", 0.2156, 0.8361, 0.0849], ["O", 0.3835, 0.3251, 0.5347], ["Si", 0.2586, 0.307, 0.2853], ["O", 0.7726, 0.4194, 0.1779], ["O", 0.5319, 0.1879, 0.6055], ["O", 0.8277, 0.6173, 0.2849], ["O", 0.711, 0.2032, 0.8401], ["O", 0.9275, 0.7028, 0.8882], ["O", 0.7505, 0.4491, 0.7995], ["Si", 0.73, 0.5288, 0.2545], ["O", 0.1991, 0.2585, 0.5954], ["O", 0.0915, 0.9388, 0.2347], ["O", 0.0713, 0.2403, 0.0139], ["O", 0.6286, 0.9777, 0.7334], ["O", 0.15, 0.0508, 0.0746], ["Si", 0.4731, 0.7852, 0.3712], ["Si", 0.737, 0.146, 0.9545], ["Si", 0.9246, 0.0653, 0.5098], ["O", 0.8909, 0.0322, 0.2276], ["Si", 0.4027, 0.6184, 0.9291], ["O", 0.0282, 0.6272, 0.2141], ["O", 0.5363, 0.7372, 0.6544], ["O", 0.5181, 0.3886, 0.7058], ["O", 0.6423, 0.5745, 0.5548], ["Si", 0.818, 0.2899, 0.1649], ["O", 0.9653, 0.8973, 0.0658], ["Si", 0.4945, 0.1398, 0.9666], ["Si", 0.9816, 0.6226, 0.7886], ["Si", 0.1403, 0.0699, 0.7863], ["O", 0.5849, 0.366, 0.5004], ["O", 0.4464, 0.4231, 0.1331], ["O", 0.3361, 0.2248, 0.2081], ["O", 0.7156, 0.6403, 0.0031], ["O", 0.1926, 0.9646, 0.7129], ["Si", 0.3867, 0.1005, 0.1817], ["In", 0.3644, 0.5355, 0.2395], ["O", 0.9722, 0.9408, 0.4614], ["Si", 0.056, 0.3296, 0.1203], ["O", 0.0294, 0.1462, 0.5188], ["Si", 0.1782, 0.75, 0.9838], ["O", 0.8465, 0.8638, 0.7653], ["O", 0.2305, 0.2378, 0.3877], ["O", 0.7684, 0.2138, 0.2515], ["O", 0.8162, 0.0395, 0.915], ["Si", 0.8489, 0.7666, 0.6638], ["O", 0.3025, 0.0027, 0.2063], ["O", 0.5762, 0.7535, 0.4516], ["O", 0.4958, 0.6525, 0.0243], ["Si", 0.073, 0.2343, 0.6167], ["Si", 0.2874, 0.2364, 0.5049], ["O", 0.6905, 0.0152, 0.2963], ["O", 0.9889, 0.7184, 0.4073], ["In", 0.2941, 0.8994, 0.5658], ["O", 0.4179, 0.0951, 0.0546], ["O", 0.9081, 0.8145, 0.2432], ["O", 0.2174, 0.1264, 0.8868], ["O", 0.2898, 0.6883, 0.9394], ["Si", 0.6219, 0.7086, 0.5609], ["In", 0.6209, 0.3521, 0.8256], ["Si", 0.6116, 0.5886, 0.0526], ["In", 0.1613, 0.7865, 0.7217], ["Si", 0.9369, 0.6927, 0.2861], ["Si", 0.7967, 0.0929, 0.3002], ["O", 0.4477, 0.6463, 0.814], ["O", 0.547, 0.0277, 0.4525], ["O", 0.0796, 0.1639, 0.723], ["O", 0.7936, 0.4145, 0.5289], ["Si", 0.5653, 0.9979, 0.3235], ["O", 0.5929, 0.4563, 0.9882], ["O", 0.3236, 0.7651, 0.6751], ["Si", 0.1214, 0.1186, 0.9743], ["O", 0.2299, 0.5656, 0.1491], ["O", 0.8698, 0.0646, 0.6241], ["O", 0.9597, 0.4956, 0.8222], ["O", 0.8776, 0.6363, 0.6956], ["O", 0.4942, 0.0856, 0.2563], ["In", 0.9431, 0.8875, 0.9094], ["O", 0.0023, 0.3461, 0.6362], ["O", 0.9481, 0.2948, 0.1777], ["O", 0.4411, 0.9927, 0.6411], ["O", 0.0945, 0.637, 0.736], ["Si", 0.5056, 0.3231, 0.5882], ["O", 0.4838, 0.2782, 0.9533], ["O", 0.5284, 0.87, 0.2923], ["Si", 0.678, 0.458, 0.4853], ["O", 0.1448, 0.818, 0.542], ["O", 0.6336, 0.5844, 0.1804], ["O", 0.389, 0.4817, 0.9324], ["O", 0.8379, 0.1129, 0.4237], ["O", 0.6205, 0.1102, 0.9991], ["O", 0.7885, 0.239, 0.0425], ["O", 0.1507, 0.3243, 0.2101]]}, "run_times": ["r²SCAN and HSE06 on the channel's crystal in our DFT code (4 atoms): 11 s on 16 vCPUs (Intel Xeon).", "melt, quench and vibrations of the glass with PET-MAD, 6 runs (116 atoms): 4,463 to 4,695 s each on 4 vCPUs (AMD EPYC).", "r²SCAN relaxation of the glass in our DFT code, 6 runs (116 atoms): 132 to 743 s each on 16 vCPUs (AMD EPYC, Intel Xeon).", "levels of the glass in our DFT code, once with HSE06 and twice with dielectric-dependent PBE0, 6 runs (116 atoms): 223 to 407 s each on 16 vCPUs (AMD EPYC).", "melt and quench of the insulator on the channel with PET-MAD, 10 runs (293 atoms): 1,203 to 4,029 s each on 16 vCPUs (AMD EPYC).", "r²SCAN relaxation of the stack in our DFT code, 10 runs (383 atoms): 276 to 1,122 s each on 16 vCPUs (AMD EPYC, Intel Xeon)."]}